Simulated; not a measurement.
{"formula": "Eu3ReO6", "space_group": "P2_1/c", "property": "Mössbauer parameters", "of": {"nucleus": "151Eu"}, "method": {"name": "r²SCAN", "program": "dft", "known_error": "In our tests its isomer shifts missed 26 measured ones by 1.3 mm/s on average, of a range of 14."}, "notes": ["The parameters are for atoms at rest. Velocities are for the γ ray of 21.54 keV. The coupling is eQVzz, for the ground level's tabulated quadrupole moment Q of +903 mb (Stone, IAEA, INDC(NDS)-0833, 2021). A site's number counts its element's sites in the structure's order.", "The isomer shift is against EuF₃, from the density at the nucleus by a straight line that is fitted to the measured shifts of 26 sites. It spreads the shifts of Eu(II) about half as widely again as they are measured. For Eu(III) it has held only in oxides and a fluoride. Beside Cl and Br, r²SCAN left that ion partly divalent, and its shift 4 mm/s too low. We haven't compared this nucleus's calculated couplings with measured ones.", "Spin–orbit coupling is left out, which can move the gradients at and beside Eu and Re. In our tests it moved some heavy elements' by next to nothing, and Bi's in Bi₂Se₃ by over half.", "The gradients are those of the magnetic state, whose order, uneven filling of the orbitals or slight distortion can give a site a gradient or an asymmetry that the structure's symmetry forbids.", "In a metal, Eu that is really trivalent or of intermediate valence can come out too nearly divalent, with a shift that is several mm/s too low.", "The remaining notes are on the crystal's structure and ground state.", "r²SCAN can make the volume of a compound of divalent Eu 5% too small.", "The magnetic orders were compared without spin–orbit coupling, which is strong on Re, and can change which is lowest.", "r²SCAN can give a metal moments that are too large, or that the real one lacks, and can choose the wrong order."], "caution": "The crystal's structure or ground state is in some doubt; see the notes after the results.", "structure": {"cell": {"a": 5.737, "b": 5.942, "c": 10.105, "beta": 125.63}, "sites": [["Eu", "2a", 0, 0, 0], ["Eu", "4e", 0.2331, 0.0584, 0.7531], ["Re", "2d", 0.5, 0, 0.5], ["O", "4e", 0.163, 0.1827, 0.4404], ["O", "4e", 0.2633, 0.7208, 0.4363], ["O", "4e", 0.3905, 0.0423, 0.275]], "relaxed_in": "r²SCAN", "starting_structure": "a calculated one from the Open Quantum Materials Database"}, "values": {"sites": {"Eu1": {"isomer_shift_mm_per_s": -4.1, "quadrupole_coupling_mm_per_s": null}, "Eu2": {"isomer_shift_mm_per_s": -7.9, "quadrupole_coupling_mm_per_s": null}}, "mean_isomer_shift_mm_per_s": -6.6}, "ground_state": {"method": "r²SCAN", "program": "dft", "energy_above_hull_meV_per_atom": 25, "magnetic_order": "ferromagnetic"}, "notes_on_the_results": {"notes": ["At Eu1 the quadrupole coupling comes out as 3.21 mm/s in size. That isn't given as a value, since a coarser mesh of k-points changes it by 3.50 mm/s.", "At Eu2 the calculation gives a quadrupole coupling eQVzz of −14.33 mm/s, from Vzz = −11.4 at 47° to its shortest bond (to O) and η = 0.93 (a coarser mesh of k-points changes it by 1.18 mm/s), with Vzz in 10²¹ V/m².", "No quadrupole coupling is given as a value, since the f shell isn't half full, and this calculation can't be relied on for which of its orbitals are filled.", "No hyperfine field is given, since in our tests at Eu and Gd its contact part was 3 to 8 times the whole measured field.", "The remaining notes are on the crystal's structure and ground state.", "Its Eu has a moment of about 6 μB, which marks it as trivalent, or nearly so. The real trivalent ion has no moment in its ground state, since its orbital moment, which is left out here, cancels its spin. r²SCAN also puts its one empty majority-spin 4f level at or just above the Fermi level, which closes any real gap or makes it far too narrow.", "r²SCAN puts europium's filled 4f states too high, which often closes a gap, and then makes its magnetic order unreliable. In that functional the crystal's electrons nearly fill whole bands, so the real one may well be a semiconductor."]}, "run_times": {"this_property": ["r²SCAN single point with electric field gradients, 2 runs (20 atoms, spin-polarised): 12 min (336 k-points) and 23 min (672 k-points) on 16 vCPUs (Intel Xeon).", "r²SCAN single point with electric field gradients (20 atoms, 672 k-points, spin-polarised): 14 min on 32 vCPUs (Intel Xeon).", "Together these used 17 vCPU-hours."]}}